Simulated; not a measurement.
{"formula": "C7H15NaO7Te", "space_group": "P2_1", "property": "effective masses", "method": {"name": "r²SCAN+rVV10 without spin–orbit coupling or phonons, as the bare bands' conductivity masses, averaged over each edge's carriers at 300 K", "program": "The DFT code and BoltzTraP2 26.3.1", "known_error": "We have no test on bands as narrow as its holes', whose masses depend strongly on the functional, and whose real carriers often hop as small polarons, while in our tests the electrons' masses of 12 semiconductors were 8% off HSE06's."}, "notes": ["A carrier's mass is the harmonic mean over directions.", "The distance to the next band is the least at one k-point, among the states within 0.1 eV of the edge.", "Values are capped at 50 mₑ. A heavier mass is only rough, and the interpolation's noise can make it far too light.", "Coordinates of k are in the reciprocal axes of the conventional cell.", "The remaining notes are on the crystal's structure and ground state.", "The gap in r²SCAN+rVV10 is typically 20 to 30% too narrow, by our tests."], "structure": {"cell": {"a": 6.781, "b": 4.931, "c": 17.009, "beta": 94.86}, "sites": [["Na", "2a", 0.1574, -0.013, 0.0115], ["H", "2a", 0.0121, 0.6125, 0.4601], ["H", "2a", 0.027, 0.6559, 0.8608], ["H", "2a", 0.0722, 0.3077, 0.4109], ["H", "2a", 0.0621, 0.0704, 0.6426], ["H", "2a", 0.0907, 0.9029, 0.1793], ["H", "2a", 0.0906, 0.025, 0.835], ["H", "2a", 0.1228, 0.6797, 0.7054], ["H", "2a", 0.2652, 0.4818, 0.0661], ["H", "2a", 0.2945, 0.4872, 0.9767], ["H", "2a", 0.3177, 0.9589, 0.8607], ["H", "2a", 0.2944, 0.7523, 0.4012], ["H", "2a", 0.3023, 0.3205, 0.7799], ["H", "2a", 0.4755, 0.1111, 0.4767], ["H", "2a", 0.4742, 0.8215, 0.1074], ["H", "2a", 0.4725, 0.1412, 0.1062], ["C", "2a", 0.039, 0.9682, 0.5856], ["C", "2a", 0.2495, 0.5869, 0.6813], ["C", "2a", 0.3108, 0.6667, 0.6084], ["C", "2a", 0.3529, 0.3818, 0.7238], ["C", "2a", 0.4224, 0.8435, 0.3774], ["C", "2a", 0.4773, 0.5464, 0.5796], ["C", "2a", 0.4833, 0.7588, 0.3049], ["O", "2a", 0.0842, 0.6288, 0.2312], ["O", "2a", 0.1015, 0.0642, 0.1445], ["O", "2a", 0.1829, 0.9465, 0.8775], ["O", "2a", 0.1903, 0.487, 0.0138], ["O", "2a", 0.2187, 0.8578, 0.5613], ["O", "2a", 0.4334, 0.4885, 0.1489], ["O", "2a", 0.4909, 0.9804, 0.0737], ["Te", "2a", 0.3207, 0.4378, 0.245]], "relaxed_in": "r²SCAN+rVV10", "starting_structure": "a measured one from the Crystallography Open Database"}, "values": {"electron_mass_mₑ": 2.0, "electron_masses_by_direction_mₑ": {"along b": 0.94, "along a": 2.3, "normal to the ab plane": "over 50"}, "electron_density_of_states_mass_mₑ": 2.3, "effective_density_of_conduction_states_at_300_K_per_cm3": 8.7e+19, "conduction_bottom_at": "zone-boundary point k = (0.5, 0, 0)", "distance_to_the_next_conduction_band_eV": 0.34, "hole_mass_mₑ": 4.5, "hole_masses_by_direction_mₑ": {"along b": 1.8, "along a": 9.0, "normal to the ab plane": "over 50"}, "hole_density_of_states_mass_mₑ": 6.5, "effective_density_of_valence_states_at_300_K_per_cm3": 4.2e+20, "valence_top_at": "zone-boundary point k = (0, 0.5, 0)", "distance_to_the_next_valence_band_eV": 0.0}, "ground_state": {"method": "r²SCAN+rVV10", "program": "dft", "energy_above_hull_meV_per_atom": 161, "magnetic_order": "none"}, "notes_on_the_results": {"notes": ["Electrons, whose edge lies at the zone-boundary point k = (0.5, 0, 0): 0.94 mₑ along b, 2.28 along a and 7700 normal to the ab plane, with a harmonic mean of 2.00. Their density-of-states mass, with all bands and valleys, is 2.28 mₑ. At the edge's own wavevector, the next band lies 0.37 eV higher. Among the states within 0.1 eV of the edge, that vertical distance falls to about 0.34 eV.", "Holes, whose edge lies at the zone-boundary point k = (0, 0.5, 0): 1.78 mₑ along b, 9.02 along a and 19000 normal to the ab plane, with a harmonic mean of 4.46. Their density-of-states mass, with all bands and valleys, is 6.55 mₑ. Two bands meet at the edge.", "The remaining notes are on the crystal's structure and ground state.", "Its volume ends 5% smaller than in the measured structure from which it began. The calculation leaves out thermal and zero-point expansion."]}, "run_times": {"this_property": ["r²SCAN+rVV10 single point with band energies, 6 runs (62 atoms, 18 k-points): from 12 s (bands at 2 k-points) to 3.0 min (bands at 320 k-points) on 16 vCPUs (AMD EPYC), summing to 8.8 min.", "BoltzTraP2, band interpolation and Boltzmann transport (62 atoms, 6 bands, 262 irreducible k-points): 3 s on 4 vCPUs (AMD EPYC).", "Together these used 2.3 vCPU-hours."]}}